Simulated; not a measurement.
{"formula": "K2CoCr4O14·2H2O", "space_group": "P-1", "property": "Bader charges", "method": {"name": "r²SCAN+U (U = 2.3 eV on Co and 1 eV on Cr), with Bader's analysis of the density", "program": "our DFT code", "known_error": "In our tests on over 100 crystals, our DFT code's and VASP's mean charges of an element differed by 0.01 e in the median, and by about 0.3 e at most, in perchlorates, where our DFT code's match a calculation with all the electrons."}, "notes": ["Sites are numbered by element in the order of the structure's list, and are given only where an element's atoms differ by 0.05 e or more.", "A Bader charge is not an oxidation state: in a salt it's usually smaller, and in an alloy it also counts how the atoms share the space.", "Our own script averages the atoms' charges, and gives any maximum of the density on a bond between two like atoms of a non-metal or metalloid to those atoms.", "The remaining notes are on the crystal's structure and ground state.", "In our tests on oxides, the gap in r²SCAN with a U missed measured ones by 0.5 eV on average, and was about as often too wide as too narrow.", "r²SCAN+U can choose the wrong magnetic order, or give one to a crystal that really has none."], "caution": "The crystal's structure or ground state is in some doubt; see the notes after the results.", "structure": {"cell": {"a": 6.751, "b": 7.704, "c": 7.839, "alpha": 88.67, "beta": 81.05, "gamma": 64.08}, "sites": [["K", "2i", 0.2943, 0.2578, 0.3275], ["Co", "1a", 0, 0, 0], ["Cr", "2i", 0.2562, 0.7979, 0.3381], ["Cr", "2i", 0.276, 0.4984, 0.8388], ["O", "2i", 0.0313, 0.7888, 0.4269], ["O", "2i", 0.164, 0.7176, 0.9213], ["O", "2i", 0.1526, 0.4768, 0.6887], ["O", "2i", 0.2055, 0.9499, 0.1833], ["O", "2i", 0.2446, 0.0474, 0.8318], ["O", "2i", 0.2775, 0.3456, 0.9834], ["O", "2i", 0.3707, 0.8599, 0.4734], ["O", "2i", 0.4434, 0.5622, 0.252], ["H", "2i", 0.1867, 0.096, 0.7252], ["H", "2i", 0.2606, 0.1537, 0.8856]], "relaxed_in": "r²SCAN+U (U = 2.3 eV on Co and 1 eV on Cr)", "starting_structure": "a calculated one from the Materials Project"}, "values": {"mean_charges_e": {"K": 0.91, "Co": 1.54, "Cr": 2.19, "O": -0.92, "H": 0.63}, "charges_of_unlike_sites_e": {"O1": -0.82, "O2": -0.9, "O3": -0.8, "O4": -0.91, "O5": -1.23, "O6": -0.85, "O7": -0.81, "O8": -1.01}, "mean_basin_volumes_Å3": {"K": 20.3, "Co": 8.9, "Cr": 7.3, "O": 17.2, "H": 1.8}}, "ground_state": {"method": "r²SCAN+U", "program": "our DFT code", "energy_above_hull_meV_per_atom": 2, "magnetic_order": "ferromagnetic", "kind_of_order_is_decided_in_this_method": false}, "notes_on_the_results": {"notes": ["The remaining notes are on the crystal's structure and ground state.", "The magnetic order is undecided, since the lowest states are too close to rank with confidence."]}, "run_times": {"this_property": ["Our DFT code, r²SCAN+U single point with Bader charges (27 atoms, 120 k-points, spin-polarised): 1.9 min on 16 vCPUs (AMD EPYC)."]}}